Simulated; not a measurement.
{"formula": "Ti7Al6", "space_group": "R-3m", "property": "orbital make-up of the electronic states", "method": {"name": "r²SCAN, with Löwdin's projections of the states", "program": "our DFT code", "known_error": "In our tests on 61 crystals, our DFT code and VASP agreed within 0.05 eV on a centre and 1 point on a share nine times in ten, but another choice of orbitals often changes a share by 10 to 60% of itself, and typically moves a centre by 0.1 eV, or by 0.3 for an early metal's d and 0.7 for a metal's p."}, "notes": ["Our DFT code projects the states on free atoms' orbitals, made orthogonal by Löwdin's method, and our own script averages over energy, so counts and shares are approximate.", "A shell's centre is the mean energy of the middle 80% of its filled states, over all its element's atoms, and its marks are the means around their 10% and 90% points. Its count includes its share of the bonds, so a formally empty shell has one too.", "Energies are from the Fermi level, and states are counted down to −17 eV. A shell may have gaps between its marks, so its centre is a mean and needn't be a level. Weight in a distant band can pull a mark far out, and the centre too.", "Densities of states are of both spins, and are converged to about 5%, except beside narrow peaks and in dips. Those at the Fermi level are averaged over about 0.1 eV, so beside a steep edge they take in its tail.", "The rest of the states lies in shells that aren't named, such as most elements' outer s, or in no orbital, as between the atoms. Most metals' empty p shells aren't projected on, so their neighbours' counts and shares take in part of that weight.", "The remaining notes are on the crystal's structure and ground state.", "r²SCAN can give a metal moments that are too large, or that the real one lacks, and can choose the wrong order."], "values": {"filled_shells": {"Ti 3d": {"electrons_per_atom": 2.9, "centre_eV": -1.27, "lower_mark_eV": -3.3, "upper_mark_eV": -0.4}, "Al 3p": {"electrons_per_atom": 2.5, "centre_eV": -3.24, "lower_mark_eV": -6.9, "upper_mark_eV": -1.0}}, "states_at_the_fermi_level_per_eV_per_atom": 0.59, "mean_states_per_eV_per_atom_in_ranges_from_the_fermi_level": {"−1.5 to 0 eV": 0.98, "−0.3 to 0 eV": 0.53, "0 to 0.3 eV": 0.78, "0 to 1.5 eV": 0.93}, "shares_at_the_fermi_level_percent": {"Ti 3d": 82, "Al 3p": 10, "the rest": 8}, "states_at_the_fermi_level_per_eV_per_atom_of_its_element": {"Ti 3d": 0.9, "Al 3p": 0.13}}, "structure": {"cell": {"a": 5.187, "c": 27.519}, "sites": [["Ti", "3a", 0, 0, 0], ["Ti", "6c", 0, 0, 0.1683], ["Ti", "6c", 0, 0, 0.3493], ["Ti", "6c", 0, 0, 0.4576], ["Al", "18h", 0.1652, 0.8348, 0.7457]], "relaxed_in": "r²SCAN", "starting_structure": "a calculated one from the Open Quantum Materials Database"}, "ground_state": {"method": "r²SCAN", "program": "our DFT code", "energy_above_hull_meV_per_atom": 71, "magnetic_order": "ferrimagnetic"}, "notes_on_the_results": {"notes": ["Within 1.5 eV of the Fermi level the density of states, per eV and atom and averaged over about 0.1 eV, is highest (1.51) at −0.85 eV. It stays above half of that from −1.53 to −0.58 eV, which reaches beyond those 1.5 eV. Within 1.5 eV of the Fermi level it is lowest (0.43) at −0.35 eV."]}, "run_times": {"this_property": ["Our DFT code, r²SCAN single point with density of states (13 atoms, 8×8×8 k-mesh, 15×15×15 k-mesh for the density of states, spin-polarised): 2.1 min on 16 vCPUs (Intel Xeon)."]}}